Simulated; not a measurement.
{"formula": "Li2Cu2ZrSe4", "space_group": "C2/m", "property": "spin–orbit splittings at the band edges", "method": {"name": "r²SCAN with spin–orbit coupling", "program": "dft", "known_error": "In our tests on 11 semiconductors with no atom heavier than tellurium, r²SCAN's split-off energies were typically 5% under the measured ones (in Carrier and Wei, arXiv:cond-mat/0403409), while its gaps are usually too narrow, and its spin splittings have had only one test against measurement (Sakano et al., arXiv:1205.3005)."}, "notes": ["The bands, and so the gap, were made self-consistent with spin–orbit coupling, with no atom moved.", "The crystal has an inversion, which with time reversal keeps every level twofold, so no band's spins are split.", "The remaining notes are on the crystal's structure and ground state.", "r²SCAN puts Cu's and Ag's filled d levels too high, so such a compound's gap is typically 0.6 to 1.1 eV too narrow, and can close."], "structure": {"cell": {"a": 14.251, "b": 3.823, "c": 7.379, "beta": 119.45}, "sites": [["Li", "4i", 0.1514, 0, 0.5278], ["Cu", "4i", 0.3183, 0, 0.0145], ["Zr", "2a", 0, 0, 0], ["Se", "4i", 0.2213, 0, 0.2236], ["Se", "4i", 0.4938, 0, 0.7351]], "relaxed_in": "r²SCAN", "starting_structure": "a calculated one, made by putting other elements into a structure from the Materials Project or the Crystallography Open Database and relaxing it with the learned potential PET-OMat"}, "values": {"r²SCAN_gap_without_the_coupling_eV": 0.09, "r²SCAN_gap_with_the_coupling_eV": 0.07, "valence_top_at": "Γ", "conduction_bottom_at": "Γ", "valence_spin_splitting_meV": 0, "valence_spin_splitting_coefficient_α_eV_Å": 0, "conduction_spin_splitting_meV": 0, "conduction_spin_splitting_coefficient_α_eV_Å": 0}, "ground_state": {"method": "r²SCAN", "program": "dft", "energy_above_hull_meV_per_atom": 23, "magnetic_order": "none"}, "notes_on_the_results": {"notes": ["Without the coupling, neither edge is a threefold level that lies clear of the other bands, so no split-off energy is given."]}, "run_times": {"this_property": ["r²SCAN+SOC single point with band energies (9 atoms, 200 k-points, with a search for the band edges over many further k-points): 19 s on 16 vCPUs (Intel Xeon)."]}}